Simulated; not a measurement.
{"formula": "Ba2Fe5Ge4", "space_group": "P-1", "property": "orbital make-up of the electronic states", "method": {"name": "r²SCAN, with Löwdin's projections of the states", "program": "our DFT code", "known_error": "In our tests on 61 crystals, our DFT code and VASP agreed within 0.05 eV on a centre and 1 point on a share nine times in ten, but another choice of orbitals often changes a share by 10 to 60% of itself, and typically moves a centre by 0.1 eV, or by 0.3 for an early metal's d and 0.7 for a metal's p."}, "notes": ["Our DFT code projects the states on free atoms' orbitals, made orthogonal by Löwdin's method, and our own script averages over energy, so counts and shares are approximate.", "A shell's centre is the mean energy of the middle 80% of its filled states, over all its element's atoms, and its marks are the means around their 10% and 90% points. Its count includes its share of the bonds, so a formally empty shell has one too.", "Energies are from the Fermi level, and states are counted down to −12 eV, or −17 for Ba 5p, Ge 4s and Ge 4p. A shell may have gaps between its marks, so its centre is a mean and needn't be a level. Weight in a distant band can pull a mark far out, and the centre too.", "Densities of states are of both spins, and are converged to about 5%, except beside narrow peaks and in dips. Those at the Fermi level are averaged over about 0.1 eV, so beside a steep edge they take in its tail.", "The rest of the states lies in shells that aren't named, such as most elements' outer s, or in no orbital, as between the atoms. Most metals' empty p shells aren't projected on, so their neighbours' counts and shares take in part of that weight.", "The empty d shell of Ba is projected on for the shares, and not for the counts.", "The d shell of Ba is wide enough to take in part of the neighbours' states, so its weight at the Fermi level can be too high.", "These states are calculated without spin–orbit coupling, which would split Ba 5p.", "The remaining notes are on the crystal's structure and ground state.", "r²SCAN puts the magnetic metals Cr, Fe and Co too low in energy beside many of their compounds, so one that has been made can seem unstable, most of all where that element is among its competing phases.", "r²SCAN can give a metal moments that are too large, or that the real one lacks, and can choose the wrong order."], "caution": "The crystal's structure or ground state is in some doubt; see the notes after the results.", "values": {"filled_shells": {"Ba 5p": {"electrons_per_atom": 6.0, "centre_eV": -13.7, "lower_mark_eV": -14.0, "upper_mark_eV": -13.1}, "Fe 3d": {"electrons_per_atom": 6.7, "centre_eV": -2.73, "lower_mark_eV": -4.4, "upper_mark_eV": -0.7}, "Ge 4s": {"electrons_per_atom": 1.6, "centre_eV": -8.55, "lower_mark_eV": -10.2, "upper_mark_eV": -4.4}, "Ge 4p": {"electrons_per_atom": 3.6, "centre_eV": -2.52, "lower_mark_eV": -5.2, "upper_mark_eV": -0.6}}, "states_at_the_fermi_level_per_eV_per_atom": 0.34, "mean_states_per_eV_per_atom_in_ranges_from_the_fermi_level": {"−1.5 to 0 eV": 0.81, "−0.3 to 0 eV": 0.53, "0 to 0.3 eV": 0.29, "0 to 1.5 eV": 0.64}, "shares_at_the_fermi_level_percent": {"Fe 3d": 57, "Ge 4p": 26, "Ba 5d": 10, "Ge 4s": 2, "the rest": 6}, "states_at_the_fermi_level_per_eV_per_atom_of_its_element": {"Ba 5d": 0.19, "Fe 3d": 0.42, "Ge 4s": 0.015, "Ge 4p": 0.24}}, "structure": {"cell": {"a": 4.041, "b": 6.598, "c": 9.143, "alpha": 78.97, "beta": 78.81, "gamma": 73.27}, "sites": [["Ba", "2i", 0.3277, 0.7151, 0.6324], ["Fe", "1a", 0, 0, 0], ["Fe", "2i", 0.1836, 0.6136, 0.0709], ["Fe", "2i", 0.4659, 0.8475, 0.1761], ["Ge", "2i", 0.0497, 0.2464, 0.6857], ["Ge", "2i", 0.3331, 0.23, 0.0813]], "relaxed_in": "r²SCAN", "starting_structure": "a guess, made by putting other elements into another crystal's structure, and relaxing or resizing it with learned potentials"}, "ground_state": {"method": "r²SCAN", "program": "our DFT code", "energy_above_hull_meV_per_atom": 112, "magnetic_order": "antiferromagnetic"}, "notes_on_the_results": {"notes": ["Within 1.5 eV of the Fermi level the density of states, per eV and atom and averaged over about 0.1 eV, is highest (1.04) at the upper end of that range. Within 1.5 eV of the Fermi level it is lowest (0.30) at +0.20 eV.", "The remaining notes are on the crystal's structure and ground state.", "The crystal's relaxation began in space group C2/m with 11 atoms in the primitive cell, and didn't keep that symmetry.", "Against the structure on which the magnetic orders were first compared, the lowest one's relaxation strains the crystal by up to 2.5% and shifts atoms by up to 0.12 Å."]}, "run_times": {"this_property": ["Our DFT code, r²SCAN single point with density of states, 2 runs (22 atoms, 120 k-points, 792-point k-mesh for the density of states, spin-polarised): 3.4 to 8.1 min each on 16 vCPUs.", "Of these, the runs added for the analysis of the shells (methods run: r²SCAN) used 54 vCPU-minutes.", "Of these, the runs added for the analysis of the Fermi level (methods run: r²SCAN) used 2.2 vCPU-hours.", "A calculation may also rest on runs that weren't added for it."]}}